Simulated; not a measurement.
{"series": "Single H atoms in oxygen vacancies in amorphous In–Ti oxide (In:Ti = 5:1)", "what_changes": "the site, named by the metals about the O that was taken out", "about": "These values are gathered from the members' own records, and the series may have further members that aren't given here. A pair of members is compared in the methods that have both. The methods disagree on it if two put it in opposite orders, each by more than any stated margin, and it's otherwise too close to tell if one is within that margin. Signs are counted likewise. A percentage is null where the mean size is within the margin. Agreement between methods doesn't show that they're right.", "quantities": [{"quantity": "the level (+1/−1) from the conduction edge, in eV", "methods_and_checks": ["Plane-wave PAW DFT, in periodic amorphous cells of 52 to 72 metal atoms that a learned potential quenched and r²SCAN relaxed. r²SCAN found the structures, and the hybrids are single points there. DD-PBE0 has 1/ε∞ of exact exchange, and HISS is a double range-separated hybrid. \"HSE06, relaxed\" is no single point, but has each structure converged again in HSE06. At each charge DFT relaxed starting structures about the site, and for a full shell that stayed there a learned potential proposed more. The lowest form at the site was taken, which needn't be the lowest in the cell. Where hops were searched, it then settled, step by step, into any lower minimum that it reaches with its electrons kept, either over less than 0.2 eV or, if that minimum is no hop away, by a way no higher than its lowest hop. Values are for the settled form unless they say otherwise. No search was made for single electrons on one or two Ti ions, which r²SCAN may not hold. Only forms with the H on metal were searched, and a hydroxyl beside trapped electrons may lie lower, as one did by 1.1 eV in r²SCAN in a cell of amorphous SnO₂. Further electrons count as the defect's if a metal within 4.2 Å of the H has a good share of them, so their trap may be a new bond beside it. Some starts at −1 moved metals, an O or the H by 1 to 3 Å to make room for one, and how fast such a form arises is unknown. The learned potential followed up only the first round of those starts, and only where that gave a new or lower form. A formation energy has the Fermi level at the conduction edge, counts O from ½O₂ and H from ½H₂ at rest, and has Kumagai and Oba's correction for a charge's images. A level (q/q′) is the Fermi level at which those charges tie. Levels are counted from the same method's conduction edge in the perfect cell, with its atoms at rest, so a negative one is in the gap and a positive one in the band. A site that has no such form, as one that traps nothing, has no value. A random sample of defects was repeated, across some tens of amorphous oxides of In or Sn with various other cations. From each method's conduction edge, 136 levels lay on average 0.53 eV higher in r²SCAN than in the RPA with G₀W₀'s edge, and 0.38 higher in HSE06 (20 and 14% of G₀W₀'s gap). DD-PBE0's and HISS's differed from the RPA's by 2 and 4% of it (root mean squares), though their gaps are 19 and 23% wider. None of those was a one-electron level, or that of a hydroxyl's own search. Shallow forms may ionise in a larger cell. Nothing that this method gives for defects in this film has been checked against measurements. Against six measured amorphous oxides with Sn or Mg, HSE06's gaps were on average 31% too narrow, and HISS's and DD-PBE0's 12 and 15% off (root mean squares). What follows is of the same method in oxides of In, Ga and Zn alone. We found no measured thermodynamic level or formation energy of this defect in an amorphous film, so those and their trends with composition are unchecked. In crystalline ZnO, r²SCAN makes H on an O site a shallow donor, as is observed. Five of hydrogen's harmonic wavenumbers in crystalline ZnO and In₂O₃ were 5.3% from measured ones in r²SCAN (root mean square, with the stretches' anharmonicity taken out), which just misses our bar of 5%. This defect's two were 8% low and 5% high. HSE06's gap of amorphous InGaZnO₄ is 21% under measured ones, and DD-PBE0's and HISS's are 8 to 9% over."], "members": [{"member": "cell 1, site 86 (In4)", "note": "Its trapped form is shallow in r²SCAN.", "r²SCAN": 0.84, "HSE06": 0.68, "DD-PBE0": 0.4, "HISS": 0.42, "HSE06, relaxed": 0.64}, {"member": "cell 1, site 99 (In3)", "r²SCAN": 0.56, "HSE06": 0.42, "DD-PBE0": 0.12, "HISS": 0.14}, {"member": "cell 2, site 141 (In4)", "HSE06": 0.52, "DD-PBE0": 0.22, "HISS": 0.4}, {"member": "cell 2, site 94 (In4)", "r²SCAN": 0.55, "DD-PBE0": 0.07, "HISS": 0.03, "HSE06, relaxed": 0.33}, {"member": "cell 3, site 111 (In3Ti)", "r²SCAN": 0.8, "HSE06": 0.66, "DD-PBE0": 0.37, "HISS": 0.39}, {"member": "cell 3, site 118 (InTi2)", "r²SCAN": 0.76, "HSE06": 0.69, "DD-PBE0": 0.4, "HISS": 0.52, "HSE06, relaxed": 0.67}, {"member": "cell 4, site 81 (In3Ti)", "r²SCAN": 0.51, "HSE06": 0.36, "DD-PBE0": 0.07, "HISS": 0.05, "HSE06, relaxed": 0.33}, {"member": "cell 4, site 86 (In3)", "HSE06": 0.43, "DD-PBE0": 0.14, "HISS": 0.14, "HSE06, relaxed": 0.38}, {"member": "cell 5, site 77 (In2Ti2)", "r²SCAN": 0.79, "HSE06": 0.73, "DD-PBE0": 0.44, "HISS": 0.52}, {"member": "cell 5, site 91 (In2Ti)", "r²SCAN": 1.07, "HSE06": 1.0, "DD-PBE0": 0.7, "HISS": 0.86, "HSE06, relaxed": 0.96}, {"member": "cell 6, site 62 (In4)", "r²SCAN": 0.68, "HSE06": 0.49, "DD-PBE0": 0.21, "HISS": 0.21, "HSE06, relaxed": 0.47}, {"member": "cell 6, site 74 (In4)", "note": "Its trapped form is shallow in r²SCAN.", "r²SCAN": 0.7, "HSE06": 0.51, "HISS": 0.18, "HSE06, relaxed": 0.5}]}, {"quantity": "the level (+1/−1) from the conduction edge once each charge has made the most downhill of its lowest few hops, if any, in eV", "methods_and_checks": ["Plane-wave PAW DFT, in periodic amorphous cells of 52 to 72 metal atoms that a learned potential quenched and r²SCAN relaxed. r²SCAN found the structures, and the hybrids are single points there. DD-PBE0 has 1/ε∞ of exact exchange, and HISS is a double range-separated hybrid. \"HSE06, relaxed\" is no single point, but has each structure converged again in HSE06. At each charge DFT relaxed starting structures about the site, and for a full shell that stayed there a learned potential proposed more. The lowest form at the site was taken, which needn't be the lowest in the cell. Where hops were searched, it then settled, step by step, into any lower minimum that it reaches with its electrons kept, either over less than 0.2 eV or, if that minimum is no hop away, by a way no higher than its lowest hop. Values are for the settled form unless they say otherwise. No search was made for single electrons on one or two Ti ions, which r²SCAN may not hold. Only forms with the H on metal were searched, and a hydroxyl beside trapped electrons may lie lower, as one did by 1.1 eV in r²SCAN in a cell of amorphous SnO₂. Further electrons count as the defect's if a metal within 4.2 Å of the H has a good share of them, so their trap may be a new bond beside it. Some starts at −1 moved metals, an O or the H by 1 to 3 Å to make room for one, and how fast such a form arises is unknown. The learned potential followed up only the first round of those starts, and only where that gave a new or lower form. A formation energy has the Fermi level at the conduction edge, counts O from ½O₂ and H from ½H₂ at rest, and has Kumagai and Oba's correction for a charge's images. A level (q/q′) is the Fermi level at which those charges tie. Levels are counted from the same method's conduction edge in the perfect cell, with its atoms at rest, so a negative one is in the gap and a positive one in the band. A site that has no such form, as one that traps nothing, has no value. A random sample of defects was repeated, across some tens of amorphous oxides of In or Sn with various other cations. From each method's conduction edge, 136 levels lay on average 0.53 eV higher in r²SCAN than in the RPA with G₀W₀'s edge, and 0.38 higher in HSE06 (20 and 14% of G₀W₀'s gap). DD-PBE0's and HISS's differed from the RPA's by 2 and 4% of it (root mean squares), though their gaps are 19 and 23% wider. None of those was a one-electron level, or that of a hydroxyl's own search. Shallow forms may ionise in a larger cell. Nothing that this method gives for defects in this film has been checked against measurements. Against six measured amorphous oxides with Sn or Mg, HSE06's gaps were on average 31% too narrow, and HISS's and DD-PBE0's 12 and 15% off (root mean squares). What follows is of the same method in oxides of In, Ga and Zn alone. We found no measured thermodynamic level or formation energy of this defect in an amorphous film, so those and their trends with composition are unchecked. In crystalline ZnO, r²SCAN makes H on an O site a shallow donor, as is observed. Five of hydrogen's harmonic wavenumbers in crystalline ZnO and In₂O₃ were 5.3% from measured ones in r²SCAN (root mean square, with the stretches' anharmonicity taken out), which just misses our bar of 5%. This defect's two were 8% low and 5% high. HSE06's gap of amorphous InGaZnO₄ is 21% under measured ones, and DD-PBE0's and HISS's are 8 to 9% over."], "members": [{"member": "cell 1, site 86 (In4)", "note": "Its trapped form is shallow in r²SCAN.", "r²SCAN": 1.01, "HSE06": 0.86, "DD-PBE0": 0.57, "HISS": 0.47, "HSE06, relaxed": 0.87}, {"member": "cell 1, site 99 (In3)", "r²SCAN": 0.56, "HSE06": 0.42, "DD-PBE0": 0.12, "HISS": 0.14}, {"member": "cell 2, site 141 (In4)", "HSE06": 0.52, "DD-PBE0": 0.22, "HISS": 0.4}, {"member": "cell 2, site 94 (In4)", "r²SCAN": 0.55, "DD-PBE0": 0.07, "HISS": 0.03, "HSE06, relaxed": 0.33}, {"member": "cell 3, site 111 (In3Ti)", "r²SCAN": 0.8, "HSE06": 0.66, "DD-PBE0": 0.37, "HISS": 0.39}, {"member": "cell 3, site 118 (InTi2)", "r²SCAN": 0.97, "HSE06": 0.92, "DD-PBE0": 0.62, "HISS": 0.72, "HSE06, relaxed": 0.9}, {"member": "cell 4, site 81 (In3Ti)", "r²SCAN": 0.51, "HSE06": 0.36, "DD-PBE0": 0.07, "HISS": 0.05, "HSE06, relaxed": 0.33}, {"member": "cell 4, site 86 (In3)", "r²SCAN": 0.67, "HSE06": 0.53, "DD-PBE0": 0.25, "HISS": 0.13, "HSE06, relaxed": 0.49}, {"member": "cell 5, site 77 (In2Ti2)", "r²SCAN": 0.88, "HSE06": 0.69, "DD-PBE0": 0.41, "HISS": 0.3}, {"member": "cell 5, site 91 (In2Ti)", "r²SCAN": 1.07, "HSE06": 1.0, "DD-PBE0": 0.7, "HISS": 0.86, "HSE06, relaxed": 0.96}, {"member": "cell 6, site 62 (In4)", "r²SCAN": 1.02, "HSE06": 0.88, "DD-PBE0": 0.59, "HISS": 0.53}, {"member": "cell 6, site 74 (In4)", "note": "Its trapped form is shallow in r²SCAN.", "r²SCAN": 0.7, "HSE06": 0.51, "HISS": 0.18, "HSE06, relaxed": 0.5}]}, {"quantity": "the formation energy at charge +1, in eV", "methods_and_checks": ["Plane-wave PAW DFT, in periodic amorphous cells of 52 to 72 metal atoms that a learned potential quenched and r²SCAN relaxed. r²SCAN found the structures, and the hybrids are single points there. DD-PBE0 has 1/ε∞ of exact exchange, and HISS is a double range-separated hybrid. \"HSE06, relaxed\" is no single point, but has each structure converged again in HSE06. At each charge DFT relaxed starting structures about the site, and for a full shell that stayed there a learned potential proposed more. The lowest form at the site was taken, which needn't be the lowest in the cell. Where hops were searched, it then settled, step by step, into any lower minimum that it reaches with its electrons kept, either over less than 0.2 eV or, if that minimum is no hop away, by a way no higher than its lowest hop. Values are for the settled form unless they say otherwise. No search was made for single electrons on one or two Ti ions, which r²SCAN may not hold. Only forms with the H on metal were searched, and a hydroxyl beside trapped electrons may lie lower, as one did by 1.1 eV in r²SCAN in a cell of amorphous SnO₂. Further electrons count as the defect's if a metal within 4.2 Å of the H has a good share of them, so their trap may be a new bond beside it. Some starts at −1 moved metals, an O or the H by 1 to 3 Å to make room for one, and how fast such a form arises is unknown. The learned potential followed up only the first round of those starts, and only where that gave a new or lower form. A formation energy has the Fermi level at the conduction edge, counts O from ½O₂ and H from ½H₂ at rest, and has Kumagai and Oba's correction for a charge's images. A level (q/q′) is the Fermi level at which those charges tie. Levels are counted from the same method's conduction edge in the perfect cell, with its atoms at rest, so a negative one is in the gap and a positive one in the band. A site that has no such form, as one that traps nothing, has no value. A random sample of defects was repeated, across some tens of amorphous oxides of In or Sn with various other cations. From each method's conduction edge, 136 levels lay on average 0.53 eV higher in r²SCAN than in the RPA with G₀W₀'s edge, and 0.38 higher in HSE06 (20 and 14% of G₀W₀'s gap). DD-PBE0's and HISS's differed from the RPA's by 2 and 4% of it (root mean squares), though their gaps are 19 and 23% wider. None of those was a one-electron level, or that of a hydroxyl's own search. Shallow forms may ionise in a larger cell. Nothing that this method gives for defects in this film has been checked against measurements. Against six measured amorphous oxides with Sn or Mg, HSE06's gaps were on average 31% too narrow, and HISS's and DD-PBE0's 12 and 15% off (root mean squares). What follows is of the same method in oxides of In, Ga and Zn alone. We found no measured thermodynamic level or formation energy of this defect in an amorphous film, so those and their trends with composition are unchecked. In crystalline ZnO, r²SCAN makes H on an O site a shallow donor, as is observed. Five of hydrogen's harmonic wavenumbers in crystalline ZnO and In₂O₃ were 5.3% from measured ones in r²SCAN (root mean square, with the stretches' anharmonicity taken out), which just misses our bar of 5%. This defect's two were 8% low and 5% high. HSE06's gap of amorphous InGaZnO₄ is 21% under measured ones, and DD-PBE0's and HISS's are 8 to 9% over."], "members": [{"member": "cell 1, site 86 (In4)", "note": "Its own metals are In2Ti.", "r²SCAN": 2.77, "HSE06": 2.58, "DD-PBE0": 2.88, "HISS": 3.06, "HSE06, relaxed": 2.59}, {"member": "cell 1, site 99 (In3)", "r²SCAN": 2.79, "HSE06": 2.77, "DD-PBE0": 3.05, "HISS": 3.4, "HSE06, relaxed": 2.79}, {"member": "cell 2, site 141 (In4)", "r²SCAN": 2.54, "HSE06": 2.41, "DD-PBE0": 2.7, "HISS": 2.9, "HSE06, relaxed": 2.41}, {"member": "cell 2, site 94 (In4)", "r²SCAN": 3.14, "HSE06": 3.08, "DD-PBE0": 3.36, "HSE06, relaxed": 3.09}, {"member": "cell 3, site 111 (In3Ti)", "r²SCAN": 3.3, "HSE06": 3.21, "DD-PBE0": 3.49, "HISS": 3.82, "HSE06, relaxed": 3.23}, {"member": "cell 3, site 118 (InTi2)", "r²SCAN": 3.58, "HSE06": 3.48, "DD-PBE0": 3.77, "HISS": 4.05, "HSE06, relaxed": 3.5}, {"member": "cell 4, site 81 (In3Ti)", "r²SCAN": 3.42, "DD-PBE0": 3.62, "HISS": 3.96, "HSE06, relaxed": 3.39}, {"member": "cell 4, site 86 (In3)", "r²SCAN": 3.1, "HSE06": 3.08, "DD-PBE0": 3.37, "HISS": 3.71, "HSE06, relaxed": 3.12}, {"member": "cell 5, site 77 (In2Ti2)", "note": "Its own metals are In2Ti.", "r²SCAN": 3.1, "HSE06": 3.04, "HISS": 3.62, "HSE06, relaxed": 3.06}, {"member": "cell 5, site 91 (In2Ti)"}, {"member": "cell 6, site 62 (In4)", "r²SCAN": 3.19, "HSE06": 3.12, "DD-PBE0": 3.41, "HISS": 3.71, "HSE06, relaxed": 3.16}, {"member": "cell 6, site 74 (In4)", "note": "Its own metals are In3.", "r²SCAN": 3.05, "HSE06": 2.95, "DD-PBE0": 3.23, "HISS": 3.57, "HSE06, relaxed": 2.92}]}, {"quantity": "the formation energy at charge −1, in eV", "methods_and_checks": ["Plane-wave PAW DFT, in periodic amorphous cells of 52 to 72 metal atoms that a learned potential quenched and r²SCAN relaxed. r²SCAN found the structures, and the hybrids are single points there. DD-PBE0 has 1/ε∞ of exact exchange, and HISS is a double range-separated hybrid. \"HSE06, relaxed\" is no single point, but has each structure converged again in HSE06. At each charge DFT relaxed starting structures about the site, and for a full shell that stayed there a learned potential proposed more. The lowest form at the site was taken, which needn't be the lowest in the cell. Where hops were searched, it then settled, step by step, into any lower minimum that it reaches with its electrons kept, either over less than 0.2 eV or, if that minimum is no hop away, by a way no higher than its lowest hop. Values are for the settled form unless they say otherwise. No search was made for single electrons on one or two Ti ions, which r²SCAN may not hold. Only forms with the H on metal were searched, and a hydroxyl beside trapped electrons may lie lower, as one did by 1.1 eV in r²SCAN in a cell of amorphous SnO₂. Further electrons count as the defect's if a metal within 4.2 Å of the H has a good share of them, so their trap may be a new bond beside it. Some starts at −1 moved metals, an O or the H by 1 to 3 Å to make room for one, and how fast such a form arises is unknown. The learned potential followed up only the first round of those starts, and only where that gave a new or lower form. A formation energy has the Fermi level at the conduction edge, counts O from ½O₂ and H from ½H₂ at rest, and has Kumagai and Oba's correction for a charge's images. A level (q/q′) is the Fermi level at which those charges tie. Levels are counted from the same method's conduction edge in the perfect cell, with its atoms at rest, so a negative one is in the gap and a positive one in the band. A site that has no such form, as one that traps nothing, has no value. A random sample of defects was repeated, across some tens of amorphous oxides of In or Sn with various other cations. From each method's conduction edge, 136 levels lay on average 0.53 eV higher in r²SCAN than in the RPA with G₀W₀'s edge, and 0.38 higher in HSE06 (20 and 14% of G₀W₀'s gap). DD-PBE0's and HISS's differed from the RPA's by 2 and 4% of it (root mean squares), though their gaps are 19 and 23% wider. None of those was a one-electron level, or that of a hydroxyl's own search. Shallow forms may ionise in a larger cell. Nothing that this method gives for defects in this film has been checked against measurements. Against six measured amorphous oxides with Sn or Mg, HSE06's gaps were on average 31% too narrow, and HISS's and DD-PBE0's 12 and 15% off (root mean squares). What follows is of the same method in oxides of In, Ga and Zn alone. We found no measured thermodynamic level or formation energy of this defect in an amorphous film, so those and their trends with composition are unchecked. In crystalline ZnO, r²SCAN makes H on an O site a shallow donor, as is observed. Five of hydrogen's harmonic wavenumbers in crystalline ZnO and In₂O₃ were 5.3% from measured ones in r²SCAN (root mean square, with the stretches' anharmonicity taken out), which just misses our bar of 5%. This defect's two were 8% low and 5% high. HSE06's gap of amorphous InGaZnO₄ is 21% under measured ones, and DD-PBE0's and HISS's are 8 to 9% over."], "members": [{"member": "cell 1, site 86 (In4)", "note": "Its trapped form is shallow in r²SCAN.", "r²SCAN": 4.46, "HSE06": 3.95, "DD-PBE0": 3.67, "HISS": 3.9, "HSE06, relaxed": 3.87}, {"member": "cell 1, site 99 (In3)", "r²SCAN": 3.91, "HSE06": 3.6, "DD-PBE0": 3.3, "HISS": 3.69}, {"member": "cell 2, site 141 (In4)", "r²SCAN": 3.69, "HSE06": 3.45, "DD-PBE0": 3.15, "HISS": 3.71}, {"member": "cell 2, site 94 (In4)", "r²SCAN": 4.25, "HSE06": 3.78, "DD-PBE0": 3.5, "HISS": 3.72, "HSE06, relaxed": 3.75}, {"member": "cell 3, site 111 (In3Ti)", "r²SCAN": 4.89, "HSE06": 4.53, "DD-PBE0": 4.23, "HISS": 4.6, "HSE06, relaxed": 4.48}, {"member": "cell 3, site 118 (InTi2)", "r²SCAN": 5.09, "HSE06": 4.86, "DD-PBE0": 4.56, "HISS": 5.08, "HSE06, relaxed": 4.84}, {"member": "cell 4, site 81 (In3Ti)", "r²SCAN": 4.43, "HSE06": 4.05, "DD-PBE0": 3.76, "HISS": 4.06, "HSE06, relaxed": 4.05}, {"member": "cell 4, site 86 (In3)", "r²SCAN": 4.27, "HSE06": 3.93, "DD-PBE0": 3.64, "HISS": 3.98, "HSE06, relaxed": 3.88}, {"member": "cell 5, site 77 (In2Ti2)", "r²SCAN": 4.69, "HSE06": 4.51, "DD-PBE0": 4.21, "HISS": 4.65}, {"member": "cell 5, site 91 (In2Ti)", "r²SCAN": 5.47, "HSE06": 5.38, "DD-PBE0": 5.07, "HISS": 5.77, "HSE06, relaxed": 5.35}, {"member": "cell 6, site 62 (In4)", "r²SCAN": 4.54, "HSE06": 4.11, "DD-PBE0": 3.82, "HISS": 4.13, "HSE06, relaxed": 4.09}, {"member": "cell 6, site 74 (In4)", "note": "Its trapped form is shallow in r²SCAN.", "r²SCAN": 4.45, "HSE06": 3.97, "DD-PBE0": 3.7, "HISS": 3.93, "HSE06, relaxed": 3.93}], "agreement": {"margin": 0.05, "all methods": {"on_each_member's_sign": {"agree": 12, "disagree": 0}, "on_each_pair's_order": {"agree": 55, "disagree": 1, "too_close_to_tell": 10}}, "HSE06 against r²SCAN": {"on_each_member's_sign": {"agree": 12, "disagree": 0}, "on_each_pair's_order": {"agree": 59, "disagree": 0, "too_close_to_tell": 7}, "mean_difference": -0.335, "mean_absolute_difference_as_percent_of_the_mean_size": 7.4, "mean_absolute_difference_in_changes_between_members_as_percent_of_their_mean_size": 27.4}, "DD-PBE0 against r²SCAN": {"on_each_member's_sign": {"agree": 12, "disagree": 0}, "on_each_pair's_order": {"agree": 60, "disagree": 0, "too_close_to_tell": 6}, "mean_difference": -0.627, "mean_absolute_difference_as_percent_of_the_mean_size": 13.9, "mean_absolute_difference_in_changes_between_members_as_percent_of_their_mean_size": 25.2}, "HISS against r²SCAN": {"on_each_member's_sign": {"agree": 12, "disagree": 0}, "on_each_pair's_order": {"agree": 56, "disagree": 1, "too_close_to_tell": 9}, "mean_difference": -0.243, "mean_absolute_difference_as_percent_of_the_mean_size": 6.6, "mean_absolute_difference_in_changes_between_members_as_percent_of_their_mean_size": 54.6}, "HSE06, relaxed against r²SCAN": {"on_each_member's_sign": {"agree": 9, "disagree": 0}, "on_each_pair's_order": {"agree": 29, "disagree": 0, "too_close_to_tell": 7}, "mean_difference": -0.401, "mean_absolute_difference_as_percent_of_the_mean_size": 8.6, "mean_absolute_difference_in_changes_between_members_as_percent_of_their_mean_size": 35.8}}}, {"quantity": "the barrier of the lowest hop found at charge +1 (from H on metal to a hydroxyl), in eV"}, {"quantity": "the barrier of the lowest hop found at charge +1 (H moves among the metals), in eV"}, {"quantity": "the energy of filling the same site's vacancy from H₂, from charge 0 to +1, for each H and with electrons at the conduction edge, in eV"}, {"quantity": "the energy of filling the same site's vacancy from H₂, from charge +2 to +1, for each H and with electrons at the conduction edge, in eV"}]}